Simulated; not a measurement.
{"conductor": "Ir (fcc)", "boundary": "Σ3 (7 7 -11)/(-5 -5 13)[1-10] asymmetric tilt boundary", "disorientation_deg": 60.0, "series": ["The resistance of grain boundaries in Ir (fcc): the misorientation of the (111) twin, on other planes through [1-10]", "The resistance of the Σ3 (7 7 -11)/(-5 -5 13)[1-10] asymmetric tilt boundary in cubic conductors"], "method": "Landauer transmission at zero bias between two semi-infinite perfect crystals, from plane-wave PAW DFT in our DFT code, in r²SCAN, PBEsol, LAK (the meta-GGA of Lebeda, Aschebrock and Kümmel) and PBEsol+SOC (with spin–orbit coupling), all on one structure. The junction's potential comes from a slab of 203 atoms, with about 15 Å or more of each crystal, k-points that span 38 Å or more, a Gaussian smearing of 0.1 eV and no search for lower electronic states. Each crystal's potential comes from a bulk run of its own. The plane waves fade out smoothly around 570 eV in r²SCAN, 330 eV in PBEsol, 570 eV in LAK and 330 eV in PBEsol+SOC. The conductance per area, G, is averaged over the electrons' energies at 300 K, with the atoms at rest, and is summed over 317 inequivalent k-points in r²SCAN, which the program refined. With G₁ and G₂ the perfect crystals' ballistic conductances, the specific resistance is 1/G − (1/G₁ + 1/G₂)/2, a formula that takes the arriving electrons' directions to be randomised. 1 fΩ m² is 10⁻¹⁵ Ω m². In r²SCAN, PBEsol, LAK and PBEsol+SOC we left out the program's second self-consistent run, at 300 K and on refined k-points.", "structure_found_by": "The clean boundary is flat, ordered and at 0 K. 1,158 trials on interatomic potentials, ranked by the learned potential PET-MAD, proposed its forms. r²SCAN relaxed the best in a periodic bicrystal, whose boundaries are about 17 Å apart, and this is the lowest that ended soundly, or the simplest that ties with it. It was then set between two perfect crystals at r²SCAN's lattice, which were held at the offset of that bicrystal's grains, and r²SCAN relaxed the 23 Å between them again, in a slab with about 7 Å or more of each.", "tests": "On 15 ordered grain boundaries in 11 conductors, 25 Å of each crystal in the slab changed the resistance by at most 0.5%. Relaxing a region about 10 Å thicker around each of those boundaries changed its resistance by at most 2%. As a second code, SIESTA with TBtrans repeated 200 of our smaller ordered boundaries in PBEsol, on the same structures and by the same formula. Of those, 95 had a guest, and 183 were drawn at random. It gave no result on 2 more. Our DFT code's whole resistance differed from SIESTA's by a median 1.3%, and by at most 20%.", "lab_check": "This method missed its lab check. As a share of what measured polycrystals show for each boundary crossed, which is itself uncertain by up to twofold, the median resistance of clean coincidence boundaries was about 90% in Al, 20% in Cu and 20% in Ni. Against less certain measurements it was about 50% in Au and 80% in Mo. Aluminium's coherent twin resisted 9 times as much as in its one measurement, in each of two programs. Earlier studies by this method missed too, as real boundaries in bulk metals resisted more than the calculated ones.", "doubts": ["Some of these results are doubtful; see the notes after them."], "results": {"r²SCAN": {"specific_resistance_fOhm_m2": 0.638, "conductance_per_fOhm_m2": 0.8753, "perfect_crystal's_ballistic_conductance_per_fOhm_m2": {"lower grain": 1.94, "upper grain": 2.02}, "percent_of_channels_reflected": {"lower grain": 55.0, "upper grain": 56.7}, "percent_that_must_reflect_for_want_of_a_channel_at_the_same_wavevector_of_this_cell": {"lower grain": 2.0, "upper grain": 6.0}, "program's_estimate_of_the_k_sum's_error_in_the_conductance_percent": 0.8}, "PBEsol": {"specific_resistance_fOhm_m2": 0.628, "conductance_per_fOhm_m2": 0.887, "perfect_crystal's_ballistic_conductance_per_fOhm_m2": {"lower grain": 1.96, "upper grain": 2.04}, "percent_of_channels_reflected": {"lower grain": 54.8, "upper grain": 56.5}, "percent_that_must_reflect_for_want_of_a_channel_at_the_same_wavevector_of_this_cell": {"lower grain": 2.0, "upper grain": 6.0}, "program's_estimate_of_the_k_sum's_error_in_the_conductance_percent": 0.9}, "LAK": {"specific_resistance_fOhm_m2": 0.664, "conductance_per_fOhm_m2": 0.8497, "perfect_crystal's_ballistic_conductance_per_fOhm_m2": {"lower grain": 1.91, "upper grain": 1.99}, "percent_of_channels_reflected": {"lower grain": 55.6, "upper grain": 57.3}, "percent_that_must_reflect_for_want_of_a_channel_at_the_same_wavevector_of_this_cell": {"lower grain": 2.0, "upper grain": 6.0}, "program's_estimate_of_the_k_sum's_error_in_the_conductance_percent": 0.9}, "PBEsol+SOC": {"specific_resistance_fOhm_m2": 0.663, "conductance_per_fOhm_m2": 0.8395, "perfect_crystal's_ballistic_conductance_per_fOhm_m2": {"lower grain": 1.86, "upper grain": 1.93}, "percent_of_channels_reflected": {"lower grain": 54.9, "upper grain": 56.4}, "percent_that_must_reflect_for_want_of_a_channel_at_the_same_wavevector_of_this_cell": {"lower grain": 3.0, "upper grain": 6.0}, "program's_estimate_of_the_k_sum's_error_in_the_conductance_percent": 0.8}}, "range_across_methods_as_percent_of_their_mean": 5.6, "resistivity_that_one_such_boundary_across_a_line_every_10_nm_would_add_uOhm_cm": {"r²SCAN": 6.38, "PBEsol": 6.28, "LAK": 6.64, "PBEsol+SOC": 6.63}, "copper_calculated_likewise": {"boundary": "Σ3 (7 7 -11)/(-5 -5 13)[1-10] asymmetric tilt boundary", "specific_resistance_fOhm_m2": {"r²SCAN": 0.113, "PBEsol": 0.113, "LAK": 0.117}, "this_boundary's_over_that": {"r²SCAN": 5.6, "PBEsol": 5.6, "LAK": 5.7}}, "the_boundary": {"about": "In r²SCAN, for the clean boundary in the periodic bicrystal. A bond joins atoms within 3.28 Å. An atom is disturbed if its neighbours lie, as a root mean square, over a tenth of the shortest bond from their places in either grain.", "lattice_constants_A": [3.845, 3.845, 3.845], "energy_J_m2": 1.283, "excess_volume_A3_per_A2": 0.3, "repeat's_area_A2": 54.7, "the_boundary's_plane_is": "no mirror or glide plane", "disturbed_atoms_per_nm2": 36.6, "net_bonds_missing_per_nm2": 25.6, "shortest_distances_A": {"bicrystal": {"Ir–Ir": 2.6}, "bulk": {"Ir–Ir": 2.72}}}, "its_electrons": {"method": "r²SCAN", "percent_reflected_at_0.15_eV_below_the_Fermi_level_at_it_and_0.15_eV_above": [56, 56, 55], "least_and_most_Bader_charge_e": {"between_the_crystals": {"Ir": [-0.05, 0.03]}, "in_the_lower_crystal": {"Ir": 0.0}}}, "structure": {"repeat_in_the_plane_A": [[2.7188, 0.0, 0.0], [-1.3594, 20.1174, 0.0]], "lower_crystal": {"fills_the_heights_below_A": 5.112, "vectors_A": [[-2.7188, 0.0, 0.0], [1.3594, -20.1174, 0.0], [1.3594, -8.9104, 0.2598]], "atoms_A": [["Ir", 0.68, 10.059, 8.359]]}, "atoms_between_A": [["Ir", -0.68, 16.4, 5.248], ["Ir", 0.68, 7.488, 5.502], ["Ir", 0.68, 18.696, 5.768], ["Ir", 2.039, 9.786, 6.022], ["Ir", 0.68, 0.873, 6.282], ["Ir", 0.68, 12.085, 6.547], ["Ir", 2.039, 3.173, 6.807], ["Ir", -0.68, 14.377, 7.053], ["Ir", 0.68, 5.471, 7.328], ["Ir", 0.68, 16.682, 7.58], ["Ir", 2.039, 7.763, 7.831], ["Ir", -0.68, 18.98, 8.119], ["Ir", 0.68, 10.065, 8.353], ["Ir", 2.039, 1.153, 8.617], ["Ir", -0.68, 12.366, 8.905], ["Ir", 0.68, 3.44, 9.145], ["Ir", 0.68, 14.662, 9.381], ["Ir", 2.039, 5.737, 9.687], ["Ir", -0.68, 16.961, 9.912], ["Ir", 0.68, 8.041, 10.157], ["Ir", 0.68, 19.241, 10.476], ["Ir", -0.68, 10.339, 10.686], ["Ir", 0.68, 1.405, 10.964], ["Ir", 0.68, 12.631, 11.237], ["Ir", 2.039, 3.707, 11.481], ["Ir", -0.68, 14.925, 11.69], ["Ir", 0.68, 6.015, 12.019], ["Ir", 0.68, 17.213, 12.268], ["Ir", 2.039, 8.309, 12.461], ["Ir", -0.68, 19.493, 12.846], ["Ir", 0.68, 10.637, 13.044], ["Ir", 2.039, 1.673, 13.266], ["Ir", -0.68, 12.922, 13.614], ["Ir", 0.68, 4.008, 13.832], ["Ir", 0.68, 15.209, 13.971], ["Ir", 2.039, 6.294, 14.39], ["Ir", -0.68, 17.471, 14.663], ["Ir", 0.68, 8.606, 14.748], ["Ir", 0.68, 19.725, 15.245], ["Ir", -0.68, 10.861, 15.328], ["Ir", 0.68, 1.965, 15.545], ["Ir", -0.68, 14.456, 16.066], ["Ir", 2.039, 4.218, 16.111], ["Ir", 2.039, 7.713, 16.779], ["Ir", 0.68, 17.349, 16.93], ["Ir", 0.68, 12.349, 17.025], ["Ir", 2.039, 1.04, 17.559], ["Ir", 0.68, 5.659, 17.833], ["Ir", -0.68, 10.167, 17.951], ["Ir", 0.68, 14.766, 18.282], ["Ir", -0.68, 19.057, 18.517], ["Ir", 2.039, 3.499, 18.741], ["Ir", 0.68, 8.068, 19.037], ["Ir", -0.68, 12.594, 19.331], ["Ir", 0.68, 17.025, 19.591], ["Ir", 0.68, 1.408, 19.804], ["Ir", 2.039, 5.938, 20.13], ["Ir", 0.68, 10.463, 20.307], ["Ir", -0.68, 14.949, 20.634], ["Ir", 0.68, 19.432, 20.866], ["Ir", 0.68, 3.807, 21.094], ["Ir", 2.039, 8.34, 21.387], ["Ir", 0.68, 12.836, 21.656], ["Ir", -0.68, 17.327, 21.912], ["Ir", 2.039, 1.711, 22.168], ["Ir", 0.68, 6.222, 22.432], ["Ir", -0.68, 10.715, 22.662], ["Ir", 0.68, 15.215, 22.968], ["Ir", -0.68, 19.72, 23.197], ["Ir", 2.039, 4.096, 23.437], ["Ir", 0.68, 8.604, 23.723], ["Ir", -0.68, 13.101, 23.991], ["Ir", 0.68, 17.604, 24.241], ["Ir", 0.68, 1.992, 24.5], ["Ir", 2.039, 6.49, 24.764], ["Ir", 0.68, 10.988, 25.013], ["Ir", -0.68, 15.493, 25.292], ["Ir", 0.68, 19.996, 25.54], ["Ir", 0.68, 4.38, 25.791], ["Ir", 2.039, 8.881, 26.06], ["Ir", 0.68, 13.38, 26.326], ["Ir", -0.68, 17.887, 26.582], ["Ir", 2.039, 2.271, 26.837], ["Ir", 0.68, 6.768, 27.099], ["Ir", -0.68, 11.271, 27.356], ["Ir", 0.68, 15.776, 27.623], ["Ir", 0.68, 0.16, 27.877]], "upper_crystal": {"fills_the_heights_above_A": 28.012, "vectors_A": [[2.7188, 0.0, 0.0], [1.3594, 20.1174, 0.0], [1.3594, 4.5011, 0.2598]], "atoms_A": [["Ir", 2.039, 6.491, 24.765]]}}, "notes_on_the_results": {"doubts": ["In the transmission's longer slab r²SCAN leaves a force of 0.12 eV/Å on a relaxed atom."]}, "run_times": ["r²SCAN relaxation between two leads, in our DFT code (141 atoms): 370 s on 32 vCPUs (AMD EPYC).", "r²SCAN transmission in our DFT code (203 atoms): 288 s on one H100.", "PBEsol transmission in our DFT code (203 atoms): 292 s on one H100.", "LAK transmission in our DFT code (203 atoms): 291 s on one H100.", "PBEsol+SOC transmission in our DFT code (203 atoms): 1,779 s on one H100."]}